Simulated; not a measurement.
{"title": "Selective deposition: binding and first reactions of HfCp₂Me₂ [bis(cyclopentadienyl)dimethylhafnium] on Cu₂O(100) with 5.6 bridging OH per nm² (a model of copper's native oxide)", "notation": "A star marks what is bound to the surface. Cp is cyclopentadienyl and Me is methyl.", "series": [{"series": "Selective deposition: HfCp₂Me₂ [bis(cyclopentadienyl)dimethylhafnium] on each surface", "what_changes": "the surface"}, {"series": "Selective deposition: each precursor on Cu₂O(100) with 5.6 bridging OH per nm² (a model of copper's native oxide)", "what_changes": "the precursor"}], "method": {"slab": "The slab was cut from the bulk crystal, with 4 planes of Cu, and an H on each outer O of both sides, so that every Cu is Cu(I) with two bonds. The whole slab was relaxed, and its lower half then held. Three anneals of 1.5 ps from 550 K in r²SCAN+rVV10 found no lower form. For this record DFT relaxed all but the 56 held atoms of the slab's 120 (Cu₆₄H₁₆O₄₀), in a periodic cell of 11.96 by 11.96 Å at 90° (1.43 nm²) that is 30 Å high.", "dft": "Plane-wave PAW DFT, with a cutoff of 540 eV (around which the plane waves fade out), the Γ point alone, Gaussian smearing of 0.01 eV and a dipole correction. Each gas is one molecule in a box, at the same cutoff. Structures were converged on r²SCAN+rVV10's own forces, to 0.03 eV/Å unless a doubt says otherwise, by our optimiser, in which a learned potential only chooses the next point. Each energy is then a single point with a search for lower electronic states, magnetic ones included. The values in HSE06-D3(BJ), optB88-vdW and rev-vdW-DF2 are such single points on r²SCAN+rVV10's structures, and not those methods' own minima or saddles. ωB97M-V was run only where r²SCAN+rVV10 gives the slab a gap of over 1.2 eV in all the states concerned.", "search_for_poses": "Poses of the whole molecule were proposed by the learned potential PET-MAD-S 1.6.0 and another learned potential, from 240 starts and by brief heating. DFT relaxed 6 of the lowest. The bound state is the lowest that stayed whole, of those and of the reactions' own starts, and a lower one may exist.", "search_for_reactions": "The sorts of reaction were chosen by rule, from the molecule's groups and the face's sites. Each was searched with the potential PET-MAD (PET-MAD-S 1.6, learned from r²SCAN without spin), with D3(BJ) added, from many docked starts at a few sites of each kind and from the lowest poses, by climbing from half-made bonds and by driving them. A second search with a learned potential proposed further paths. DFT followed the likeliest paths of the likeliest sorts, going by their tops and by how firmly their products are held. A product is its own path's, and a lower one may lie at another site. A saddle has a negative curvature in DFT, and was followed down on both sides. No barrier was searched for between the gas, the bound state and a path's own start. A lower path, or another reaction altogether, may exist.", "warnings": "The optimiser's points go through the program's interface for dynamics, which can warn of a trajectory's energy whenever the search jumps to an unrelated structure. A real change of electronic state at a given structure shows against its single point, and is then listed as a doubt.", "states": "All of these are r²SCAN+rVV10's, unless a key names another method. An atom's number is its place in the cell, and a bonded neighbour is any atom within about 1.3 times the sum of the covalent radii, which at a saddle can be a mere contact. Energies count from the surface before the step, with any arriving gas far away. An imaginary wavenumber is from DFT's curvature along a direction that the optimiser's model gave, so its size is a lower limit. A slab's gap and edges are those of the whole thin slab at its k-points, surface states and underside included, so they aren't the material's own. Where a molecule has no bound empty level, its LUMO is a state of its box. The dipole is the whole cell's, and is positive where its positive end is on top. Lists of vibrations hold the other atoms still, and so can give a smaller imaginary one. Positions are those of the molecule and the atoms that hold it, with the vacuum along +z."}, "known_errors": ["This method's transition states missed our check against measurements: r²SCAN+rVV10 put 18 of 19, mostly of small molecules on silicon and metals, lower against the gas than experiments do, and was off by 0.38 eV on average (76% of their mean size, or 3.7 decades in a rate at 250 °C), and rev-vdW-DF2 by 0.30 eV (59%). A second check judged r²SCAN+rVV10's mean errors by pass marks that we fixed beforehand. Its measurements are mostly of small molecules, and its desorptions mostly of weakly bound ones, near 200 K. The 55 free-energy barriers to desorption from metals were 22% off, mostly too high, which passes, but is no better than guessing one value for all (rev-vdW-DF2 was 30% off, mostly too low, and misses). Without Au and Ag r²SCAN+rVV10's error is 32%, which would miss. The 31 on bare oxides and graphite were 18% off, which passes (rev-vdW-DF2 was 29% off, and misses). The 20 prefactors of desorption were 1.5 decades off, mostly too high, which only just passes, but is no better than guessing one value for all. The 16 free-energy barriers to a first reaction on metals were 26% off, mostly too low, which misses (rev-vdW-DF2 was 26% off, mostly too low, and misses). The 14 free-energy barriers to a layer's decomposition on metals were 51% off, mostly too high, which misses, and is no better than guessing one value for all (rev-vdW-DF2 was 50% off, and misses). The worst was four times too high, in a perfect layer that left its fragments no free site, and 3 more layers gave no value. The 10 chances that a precursor reacts at a collision were 4.2 decades off, too high in 8, which misses, and is no better than guessing one value for all (rev-vdW-DF2 was 4.0 decades off, too high in 8, and misses). About half of those references are our estimates from the dose that saturates a face, whereas the calculation is for its best site. The 12 chances that H₂ or CH₄ reacts at a collision with a metal were 1.6 decades off, too high in 12, which passes (rev-vdW-DF2 was 1.0 decades off, too high in 10, and passes). The 43 full layers' densities were 27% off, which misses. On metals the outcome was right for 42 of 43 molecules that react on heating, and 18 of 27 that leave whole, which misses. Another 5 of its slowest cases hadn't ended. No rate was checked for a precursor of Mo, Ru or Hf, on a native oxide, or for any precursor on a layer.", "In r²SCAN+rVV10, 39 bound states moved by 0.02 eV on average (1% of the binding), and by 0.2 eV at most. The tops of 34 fastest reactions moved by 0.11 eV (11% of the barrier): four were lower by 0.1 to 0.5 eV, and three were higher, the worst by 0.8 and 1.2 eV. Once a slower reaction's top fell by 0.5 eV, which made it the fastest. Both searches share their potentials and their rules for sites, so they can miss the same path.", "Outside the rates, energies are electronic ones, extrapolated to no smearing, with no zero-point, thermal or entropy terms and no spin–orbit coupling. They hold for this slab and coverage, and the slab's size wasn't varied for this case.", "The face is one ideal slab, without steps, defects or impurities other than any that its description names, and it carries one such molecule in each cell.", "These are calculated steps on ideal slabs, and no forecast of whether or where a film grows, even where the methods agree. A rule that we built on such steps called 22 of 50 published cases of selective deposition rightly (44%), where always saying “no selectivity” gets 25."], "doubts": ["A real native oxide is disordered, can have Cu(II) at its top, and has the metal beneath it. This slab has none of those, and no Cu that lacks a bond."], "binding": {"value": {"quantity": "adsorption energy, which is negative where it binds. With its sign turned it's the barrier to desorption, if none lies in the way of adsorption", "eV": {"r²SCAN+rVV10": -0.97, "HSE06-D3(BJ)": -1.11, "optB88-vdW": -0.99, "rev-vdW-DF2": -0.75}, "agreement": "The slab's 4 methods with dispersion agree on the sign, and span 0.36 eV, or 37% of r²SCAN+rVV10's value."}, "relaxed_poses_above_the_lowest_in_r²SCAN+rVV10_eV": "0.00, 0.00, 0.05, 0.07, 0.25, 0.28. These are the relaxations' own energies, before any search for a lower magnetic state.", "held_by": "no bond or hydrogen bond, going by distances", "shortest_distances_Å": {"its Hf to the face's H": 2.99}, "states": {"the surface alone": {"bonded_neighbours_Å": {"Cu90": "O77 1.84, O98 1.85", "H113": "O97 0.97"}, "bader_charges_e": {"Cu90": 0.59, "H113": 0.57}, "gap_eV": {"r²SCAN+rVV10": 1.15, "HSE06-D3(BJ)": 2.39}, "band_edges_from_the_vacuum_eV": {"r²SCAN+rVV10": {"highest_filled": -4.16, "lowest_empty": -3.0}, "HSE06-D3(BJ)": {"highest_filled": -4.9, "lowest_empty": -2.51}}, "dipole_e_Å": 0.01}, "the free molecule": {"bonded_neighbours_Å": {"Hf121": "12 C at 2.24 to 2.53", "H145": "C142 1.10"}, "bader_charges_e": {"Hf121": 2.17, "H145": -0.03}, "homo_lumo_gap_eV": {"r²SCAN+rVV10": 4.42, "HSE06-D3(BJ)": 5.3}}, "the bound molecule": {"bonded_neighbours_Å": {"Cu90": "O77 1.85, O98 1.86, Cu82 2.83, Cu58 2.83", "H113": "O97 0.97", "Hf121": "12 C at 2.24 to 2.54", "H145": "C142 1.10"}, "bader_charges_e": {"Cu90": 0.58, "H113": 0.57, "Hf121": 2.17, "H145": -0.05, "sum over the atoms from the gas": -0.01}, "gap_eV": {"r²SCAN+rVV10": 1.16, "HSE06-D3(BJ)": 2.4}, "dipole_e_Å": 0.11}}, "vibrations": {"method": "r²SCAN+rVV10, harmonic, with imaginary wavenumbers written as negative", "moving_atoms": "C12H16Hf", "zero_point_energy_less_the_reactants_eV": 0.01, "wavenumbers_per_cm": [3241, 3239, 3227, 3223, 3218, 3217, 3211, 3206, 3189, 3188, 3064, 3061, 3055, 3014, 2982, 2942, 1466, 1465, 1465, 1463, 1437, 1435, 1419, 1402, 1395, 1392, 1390, 1387, 1282, 1280, 1168, 1153, 1150, 1148, 1088, 1082, 1079, 1077, 1038, 1033, 1031, 1027, 944, 937, 923, 912, 866, 861, 860, 858, 854, 841, 832, 825, 820, 813, 653, 635, 634, 630, 620, 619, 567, 496, 471, 430, 301, 295, 291, 287, 254, 253, 225, 214, 196, 183, 143, 141, 85, 77, 70, 69, 58, 40, 38, 18, 16]}, "positions_Å": "Cu58 7.51 8.96 11.88; O77 5.94 5.98 12.89; Cu82 6.00 10.40 13.87; Cu90 5.99 7.57 13.82; O97 2.94 5.97 14.88; O98 5.99 8.97 15.04; H113 3.73 5.97 15.44; Hf121 3.95 5.98 18.42; C122 2.12 4.37 18.91; C123 2.29 4.37 17.50; C124 3.56 3.80 17.22; C125 4.16 3.45 18.44; C126 3.28 3.79 19.49; H127 1.25 4.72 19.44; H128 1.60 4.76 16.77; H129 4.01 3.65 16.24; H130 5.15 3.03 18.56; H131 3.46 3.67 20.54; C132 2.30 7.59 17.49; C133 2.12 7.60 18.90; C134 3.28 8.17 19.48; C135 4.17 8.51 18.44; C136 3.56 8.16 17.21; H137 1.60 7.20 16.76; H138 1.25 7.25 19.43; H139 3.46 8.30 20.54; H140 5.15 8.93 18.56; H141 4.01 8.30 16.24; C142 5.73 5.98 17.01; H143 6.33 5.08 17.24; H144 6.33 6.87 17.24; H145 5.59 5.98 15.92; C146 5.20 5.98 20.28; H147 4.63 5.98 21.21; H148 5.85 6.87 20.31; H149 5.85 5.10 20.31"}, "reactions": [{"sort": "exchange of its Me with the face's O–H", "equation": "O–H* + HfCp₂Me₂ → O–Hf(C₅H₅)₂Me* + CH₄", "reacting_bonds": {"where_the_path's_search_began": "at an OH bonded to two Cu, with that group's own hydrogen", "bonds_to_form": ["H113–C142", "Hf121–O97"], "bonds_to_break": ["O97–H113", "Hf121–C142"]}, "outcome": "One saddle was found on the path.", "values": [{"quantity": "barrier, from the bound molecule to the highest saddle", "eV": {"r²SCAN+rVV10": 0.37, "HSE06-D3(BJ)": 0.5, "optB88-vdW": 0.49, "rev-vdW-DF2": 0.48}, "agreement": "The slab's 4 methods with dispersion span 0.13 eV, or 35% of r²SCAN+rVV10's value."}, {"quantity": "energy of the highest saddle, from the reactants apart", "eV": {"r²SCAN+rVV10": -0.61, "HSE06-D3(BJ)": -0.61, "optB88-vdW": -0.5, "rev-vdW-DF2": -0.27}, "agreement": "The slab's 4 methods with dispersion agree on the sign, and span 0.34 eV, or 56% of r²SCAN+rVV10's value."}, {"quantity": "reaction energy with all the products on the surface, from the reactants apart", "eV": {"r²SCAN+rVV10": -2.7, "HSE06-D3(BJ)": -2.8, "optB88-vdW": -2.69, "rev-vdW-DF2": -2.36}, "agreement": "The slab's 4 methods with dispersion agree on the sign, and span 0.44 eV, or 16% of r²SCAN+rVV10's value."}, {"quantity": "reaction energy with the by-product in the gas, from the reactants apart", "eV": {"r²SCAN+rVV10": -2.48, "HSE06-D3(BJ)": -2.56, "optB88-vdW": -2.44, "rev-vdW-DF2": -2.18}, "agreement": "The slab's 4 methods with dispersion agree on the sign, and span 0.38 eV, or 15% of r²SCAN+rVV10's value."}, {"quantity": "desorption energy of the by-product, which includes the surface's relaxation afterwards, with no barrier searched for", "eV": {"r²SCAN+rVV10": 0.22, "HSE06-D3(BJ)": 0.24, "optB88-vdW": 0.25, "rev-vdW-DF2": 0.18}, "agreement": "The slab's 4 methods with dispersion agree on the sign, and span 0.07 eV, or 32% of r²SCAN+rVV10's value."}], "states": [{"state": "the path's start", "is": "a minimum", "energy_eV": -0.77, "lengths_Å": {"H113–C142": 2.09, "Hf121–O97": 2.35, "O97–H113": 0.97, "Hf121–C142": 2.38}, "bonded_neighbours_Å": {"O97": "H113 0.97, Cu81 1.89, Cu89 1.89, Hf121 2.35", "H113": "O97 0.97", "Hf121": "12 C at 2.32 to 2.56, O97 2.35", "C142": "H145 1.10, H144 1.10, H143 1.10, Hf121 2.38"}, "bader_charges_e": {"O97": -1.2, "H113": 0.58, "Hf121": 2.2, "C142": -0.43, "sum over the atoms from the gas": -0.04}, "gap_eV": {"r²SCAN+rVV10": 1.15, "HSE06-D3(BJ)": 2.39}, "dipole_e_Å": 0.03}, {"state": "the saddle", "is": "a saddle", "energy_eV": -0.61, "lengths_Å": {"H113–C142": 1.5, "Hf121–O97": 2.26, "O97–H113": 1.12, "Hf121–C142": 2.61}, "angles_deg": {"O97–H113–C142": 167, "Hf121–C142–H113": 57, "H113–O97–Hf121": 72, "C142–Hf121–O97": 64}, "imaginary_wavenumber_per_cm": 742, "bonded_neighbours_Å": {"O97": "H113 1.12, Cu89 1.86, Cu81 1.86, Hf121 2.26", "H113": "O97 1.12, Hf121 2.18", "Hf121": "H113 2.18, O97 2.26, 12 C at 2.27 to 2.61", "C142": "H145 1.09, H144 1.10, H143 1.10, Hf121 2.61"}, "bader_charges_e": {"O97": -1.23, "H113": 0.5, "Hf121": 2.22, "C142": -0.46}, "gap_eV": {"r²SCAN+rVV10": 1.15, "HSE06-D3(BJ)": 2.39}, "dipole_e_Å": 0.26}, {"state": "the path's end", "is": "a minimum", "energy_eV": -2.7, "lengths_Å": {"H113–C142": 1.09, "Hf121–O97": 1.97, "O97–H113": 4.56, "Hf121–C142": 5.05}, "bonded_neighbours_Å": {"O97": "Cu89 1.83, Cu81 1.84, Hf121 1.97", "H113": "C142 1.09", "Hf121": "O97 1.97, 11 C at 2.25 to 2.55", "C142": "H145 1.09, H144 1.09, H143 1.09, H113 1.09"}, "bader_charges_e": {"O97": -1.22, "H113": -0.02, "Hf121": 2.27, "C142": -0.02}, "gap_eV": {"r²SCAN+rVV10": 1.15, "HSE06-D3(BJ)": 2.39}, "dipole_e_Å": 0.25}, {"state": "the surface after the step", "is": "a minimum", "lengths_Å": {"Hf121–O97": 1.97}, "bonded_neighbours_Å": {"O97": "Cu89 1.83, Cu81 1.83, Hf121 1.97", "Hf121": "O97 1.97, 11 C at 2.25 to 2.55"}, "bader_charges_e": {"O97": -1.22, "Hf121": 2.27}, "gap_eV": {"r²SCAN+rVV10": 1.15, "HSE06-D3(BJ)": 2.39}, "band_edges_from_the_vacuum_eV": {"r²SCAN+rVV10": {"highest_filled": -3.88, "lowest_empty": -2.73}, "HSE06-D3(BJ)": {"highest_filled": -4.63, "lowest_empty": -2.23}}, "dipole_e_Å": 0.23}, {"state": "the leaving gas", "is": "a molecule of CH₄", "lengths_Å": {"H113–C142": 1.09}, "bonded_neighbours_Å": {"H113": "C142 1.09", "C142": "H144 1.09, H143 1.09, H113 1.09, H145 1.09"}, "bader_charges_e": {"H113": -0.01, "C142": 0.02}, "homo_lumo_gap_eV": {"r²SCAN+rVV10": 9.74, "HSE06-D3(BJ)": 10.18}}], "vibrations_at_its_top": {"method": "r²SCAN+rVV10, harmonic, with imaginary wavenumbers written as negative", "moving_atoms": "C12H17HfO", "zero_point_energy_less_the_reactants_eV": -0.03, "wavenumbers_per_cm": [3250, 3241, 3235, 3234, 3228, 3225, 3216, 3212, 3172, 3145, 3077, 3058, 3057, 3016, 2975, 2935, 1794, 1475, 1472, 1469, 1468, 1467, 1464, 1433, 1415, 1400, 1397, 1395, 1391, 1292, 1287, 1175, 1171, 1152, 1151, 1149, 1094, 1093, 1088, 1081, 1046, 1038, 1035, 1032, 951, 929, 918, 912, 866, 860, 860, 857, 838, 828, 824, 820, 808, 790, 759, 734, 655, 651, 628, 625, 624, 617, 566, 477, 463, 401, 362, 328, 317, 305, 293, 282, 269, 263, 260, 236, 229, 222, 199, 155, 122, 77, 68, 60, 54, 47, 31, 28, -752]}, "positions_Å": {"the saddle": "Cu81 2.65 7.32 13.92; Cu89 2.68 4.62 13.94; O97 2.33 5.97 15.16; H113 1.37 5.98 15.74; Hf121 2.83 6.08 17.36; C122 4.16 4.10 18.20; C123 3.49 4.65 19.31; C124 2.10 4.47 19.11; C125 1.92 3.77 17.89; C126 3.19 3.56 17.32; H127 5.23 4.10 18.03; H128 3.95 5.13 20.16; H129 1.31 4.77 19.79; H130 0.97 3.48 17.48; H131 3.41 3.09 16.37; C132 1.73 8.27 18.05; C133 2.36 7.72 19.19; C134 3.76 7.75 18.96; C135 3.99 8.32 17.69; C136 2.73 8.62 17.12; H137 0.66 8.39 17.92; H138 1.86 7.36 20.07; H139 4.52 7.41 19.64; H140 4.94 8.48 17.21; H141 2.59 9.08 16.15; C142 0.29 6.00 16.78; H143 -0.20 5.10 16.39; H144 -0.24 6.88 16.40; H145 0.13 5.98 17.87; C146 4.81 6.06 16.24; H147 5.74 6.17 16.80; H148 4.77 6.87 15.50; H149 4.86 5.11 15.69", "the surface after the step": "Cu81 3.16 7.33 13.85; Cu89 3.08 4.64 13.88; O97 3.19 5.99 15.10; Hf121 3.38 6.11 17.06; C122 3.94 3.77 17.89; C123 3.40 4.46 19.00; C124 2.05 4.74 18.72; C125 1.76 4.25 17.43; C126 2.93 3.63 16.93; H127 4.96 3.42 17.78; H128 3.94 4.74 19.90; H129 1.36 5.25 19.37; H130 0.80 4.35 16.93; H131 3.06 3.16 15.96; C132 1.72 7.82 17.80; C133 2.66 7.75 18.86; C134 3.89 8.24 18.38; C135 3.71 8.64 17.03; C136 2.37 8.40 16.69; H137 0.68 7.51 17.85; H138 2.48 7.37 19.85; H139 4.82 8.28 18.93; H140 4.48 9.01 16.37; H141 1.95 8.56 15.71; C146 5.63 6.09 17.12; H147 6.06 5.98 18.12; H148 6.04 7.01 16.69; H149 6.01 5.26 16.51"}}, {"sort": "scission of its Hf–Me bond", "equation": "HfCp₂Me₂ → Hf(C₅H₅)₂Me* + Me*, with one of the face's OH pulled off it and onto the Hf in the product's settled form, so that the unit has no bond to the face", "reacting_bonds": {"where_the_path's_search_began": "with the molecule's Hf brought to an OH bonded to two Cu, and its C to a Cu atom bonded to two O, across the bond between those", "bonds_to_form": ["Hf121–O97", "C142–Cu89"], "bonds_to_break": ["Hf121–C142"], "bonds_free_to_break_or_stay": ["O97–Cu89"]}, "outcome": "One saddle was found on the path. The product has a lower form, which a learned potential found and DFT relaxed, and the way to it wasn't calculated. The reaction energy is that form's.", "doubts": ["Some of these results are doubtful; see the notes after them."], "values": [{"quantity": "barrier, from the bound molecule to the highest saddle", "eV": {"r²SCAN+rVV10": 0.82, "HSE06-D3(BJ)": 0.98, "optB88-vdW": 1.06, "rev-vdW-DF2": 1.03}, "agreement": "The slab's 4 methods with dispersion span 0.24 eV, or 29% of r²SCAN+rVV10's value."}, {"quantity": "energy of the highest saddle, from the reactants apart", "eV": {"r²SCAN+rVV10": -0.16, "HSE06-D3(BJ)": -0.13, "optB88-vdW": 0.07, "rev-vdW-DF2": 0.28}, "agreement": "The slab's 4 methods with dispersion disagree on the sign, and span 0.44 eV, or 275% of r²SCAN+rVV10's value."}, {"quantity": "reaction energy with all the products on the surface, from the reactants apart", "eV": {"r²SCAN+rVV10": -1.89, "HSE06-D3(BJ)": -1.91, "optB88-vdW": -1.84, "rev-vdW-DF2": -1.65}, "agreement": "The slab's 4 methods with dispersion agree on the sign, and span 0.26 eV, or 14% of r²SCAN+rVV10's value."}], "states": [{"state": "the saddle", "is": "a saddle", "energy_eV": -0.16, "lengths_Å": {"Hf121–O97": 2.24, "C142–Cu89": 2.05, "Hf121–C142": 2.52, "O97–Cu89": 2.18}, "angles_deg": {"C142–Hf121–O97": 71, "Cu89–O97–Hf121": 91, "Hf121–C142–Cu89": 87, "O97–Cu89–C142": 81}, "imaginary_wavenumber_per_cm": 108, "bonded_neighbours_Å": {"Cu89": "O76 1.91, O97 2.18, C142 2.05, Cu88 2.80", "O97": "H113 0.97, Cu81 1.86, Cu89 2.18, Hf121 2.24", "Hf121": "O97 2.24, 12 C at 2.31 to 2.57", "C142": "H144 1.09, H145 1.09, H143 1.13, Cu89 2.05, Hf121 2.52"}, "bader_charges_e": {"Cu89": 0.64, "O97": -1.23, "Hf121": 2.23, "C142": -0.5, "sum over the atoms from the gas": 0.03}, "gap_eV": {"r²SCAN+rVV10": 1.13, "HSE06-D3(BJ)": 2.36}, "dipole_e_Å": 0.17}, {"state": "the settled product", "bonded_neighbours_Å": {"Cu89": "O76 1.88, C142 2.00, Cu81 2.36, Cu57 2.72, Cu65 2.75", "O97": "H113 0.97, Hf121 2.01", "Hf121": "O97 2.01, 11 C at 2.25 to 2.54", "C142": "H143 1.09, H145 1.10, H144 1.11, Cu89 2.00, Cu81 2.01"}, "bader_charges_e": {"Cu89": 0.46, "O97": -1.27, "Hf121": 2.27, "C142": -0.38}, "gap_eV": {"r²SCAN+rVV10": 1.17, "HSE06-D3(BJ)": 2.41}, "dipole_e_Å": 0.11}], "notes_on_the_results": {"doubts": ["Its product is a neutral HfC₁₁H₁₄O with no bond to the face, which could desorb. That wasn't calculated, so its rate isn't that of anything's staying, and leaves out any escape before that product falls back."]}}], "other_sorts_that_were_searched": [{"sort": "scission of one of its C–H bonds", "equation": "HfCp₂Me₂ → C₁₂H₁₅Hf* + H*, by C–H scission", "outcome": "The potential ranked it behind those above, so DFT didn't follow it."}, {"sort": "exchange of its C₅H₅ with the face's O–H", "equation": "O–H* + HfCp₂Me₂ → O–Hf(C₅H₅)Me₂* + CpH", "outcome": "The potential ranked it behind those above, so DFT didn't follow it."}], "rates": {"about": "Rates are by transition-state theory, from each named method's energies on r²SCAN+rVV10's structures, with a value for each temperature. The spread is the range of the methods' logarithms. rev-vdW-DF2 and optB88-vdW are close kin, so their agreement shows little. Gases are ideal, with their translation, rigid rotation, symmetry number and spin. Calculated vibrations are r²SCAN+rVV10's harmonic ones, of the whole molecule and of the surface's light atoms that it engages. A small imaginary one counts as real, and any under 50 cm⁻¹ is raised to that. Estimated vibrations come from a rule of ours, which turns a gas's rigid motions into soft vibrations and is fitted to calculated ones, so their prefactors are only typical ones. On 919 calculated states, most of them outside that fit, it misses the free energy's thermal part by 12% on average (about 13-fold in a rate at 280 °C), and by far more with bulky ligands, so it's shifted to match a like calculated state where there is one. Every site is taken to cover 0.2 nm², to match the calculated one, to ignore its neighbours and to trap each molecule that strikes it while it's empty. Desorption follows from that by detailed balance. “At once” marks a constant over kT/h, about 10¹³ s⁻¹, where this theory fails and no spread is given. A reaction's rate is how fast an unreacted site is converted for good, if that were its only reaction. A product can fall back until its by-product leaves, or until a further step uses it up, which is assumed to take a second. Only the time that a site spends unreacted is counted, so a rate can exceed that step's. The rate includes the wait for a molecule, so it can't exceed the collisions, and methods that all reach that limit may still differ on the barrier. Tunnelling, other conformers and a weakly bound molecule's free gliding are left out, so the spread isn't the whole error. These are single steps on an ideal face, and not rates of growth.", "celsius": [150, 250, 350, 450], "gas_pressure_Pa": 10, "log10_collisions_with_a_site_per_second": [4.1, 4.1, 4.1, 4.0], "the_whole_molecule": {"vibrations": "calculated", "entropy_of_adsorption_J_per_mol_K_at_250_C_and_1_bar": -184, "desorption": {"log10_prefactor_per_second_at_250_C": 17.5, "arrhenius_activation_energy_eV_at_250_C": {"r²SCAN+rVV10": 0.87, "rev-vdW-DF2": 0.65, "optB88-vdW": 0.89, "HSE06-D3(BJ)": 1.01}, "log10_rate_constant_per_second": {"r²SCAN+rVV10": [7.1, 9.1, 10.4, 11.4], "rev-vdW-DF2": [9.8, 11.3, 12.2, 12.9], "optB88-vdW": [6.9, 8.9, 10.3, 11.2], "HSE06-D3(BJ)": [5.5, 7.8, 9.3, 10.4], "spread": [4.3, 3.5, 2.9, 2.5]}}, "log10_share_of_sites_taken_if_it_did_not_react": {"r²SCAN+rVV10": [-2.9, -5.0, -6.3, -7.3], "rev-vdW-DF2": [-5.6, -7.2, -8.2, -8.9], "optB88-vdW": [-2.7, -4.8, -6.2, -7.2], "HSE06-D3(BJ)": [-1.3, -3.7, -5.3, -6.4], "spread": [4.3, 3.5, 2.9, 2.5]}}, "reactions": [{"equation": "O–H* + HfCp₂Me₂ → O–Hf(C₅H₅)₂Me* + CH₄", "vibrations": "calculated", "over_its_transition_state_from_the_bound_molecule": {"log10_prefactor_per_second_at_250_C": 11.1, "arrhenius_activation_energy_eV_at_250_C": {"r²SCAN+rVV10": 0.29, "rev-vdW-DF2": 0.4, "optB88-vdW": 0.41, "HSE06-D3(BJ)": 0.42}, "log10_rate_constant_per_second": {"r²SCAN+rVV10": [7.6, 8.3, 8.7, 9.1], "rev-vdW-DF2": [6.3, 7.2, 7.8, 8.3], "optB88-vdW": [6.1, 7.1, 7.7, 8.2], "HSE06-D3(BJ)": [6.1, 7.0, 7.7, 8.2], "spread": [1.5, 1.3, 1.0, 0.9]}}, "log10_reverse_rate_constant_per_second": {"r²SCAN+rVV10": [-13.4, -8.9, -5.8, -3.6], "rev-vdW-DF2": [-13.4, -8.9, -5.8, -3.6], "optB88-vdW": [-14.5, -9.8, -6.6, -4.3], "HSE06-D3(BJ)": [-14.6, -9.9, -6.6, -4.3], "spread": [1.2, 1.0, 0.8, 0.7]}, "desorption_of_its_by_product": {"log10_prefactor_per_second_at_250_C": 13.5, "arrhenius_activation_energy_eV_at_250_C": {"r²SCAN+rVV10": 0.11, "rev-vdW-DF2": 0.07, "optB88-vdW": 0.14, "HSE06-D3(BJ)": 0.13}, "log10_rate_constant_per_second": {"r²SCAN+rVV10": [12.2, 12.5, 12.7, 12.7], "rev-vdW-DF2": [12.7, 12.8, 12.9, 13.0], "optB88-vdW": [11.8, 12.2, 12.4, 12.5], "HSE06-D3(BJ)": [11.9, 12.3, 12.5, 12.6], "spread": [0.9, 0.6, 0.5, 0.5]}}, "log10_chance_that_a_colliding_molecule_reacts_before_it_leaves": {"r²SCAN+rVV10": [-0.1, -0.8, -1.7, -2.3], "rev-vdW-DF2": [-3.4, -4.0, -4.4, -4.6], "optB88-vdW": [-0.8, -1.8, -2.6, -3.1], "HSE06-D3(BJ)": [-0.1, -0.8, -1.6, -2.3], "spread": [3.3, 3.2, 2.8, 2.3]}, "log10_rate_per_site_per_second_if_it_were_the_only_reaction": {"r²SCAN+rVV10": [4.0, 3.3, 2.4, 1.7], "rev-vdW-DF2": [0.7, 0.1, -0.3, -0.6], "optB88-vdW": [3.3, 2.2, 1.5, 1.0], "HSE06-D3(BJ)": [4.0, 3.3, 2.4, 1.8], "spread": [3.3, 3.2, 2.7, 2.4]}}, {"equation": "HfCp₂Me₂ → Hf(C₅H₅)₂Me* + Me*, with one of the face's OH pulled off it and onto the Hf in the product's settled form, so that the unit has no bond to the face", "note": "By r²SCAN+rVV10 at 450 °C its product mostly falls back, so its rate rests on the assumed further step, and would be higher if that is quicker.", "vibrations": "calculated and estimated", "over_its_transition_state_from_the_bound_molecule": {"log10_prefactor_per_second_at_250_C": 11.1, "log10_rate_constant_per_second": {"r²SCAN+rVV10": [1.6, 3.4, 4.7, 5.5], "rev-vdW-DF2": [-0.9, 1.4, 2.9, 4.1], "optB88-vdW": [-1.2, 1.2, 2.7, 3.9], "HSE06-D3(BJ)": [-0.3, 1.9, 3.3, 4.4], "spread": [2.8, 2.2, 2.0, 1.6]}}, "log10_rate_per_site_per_second_if_it_were_the_only_reaction": {"r²SCAN+rVV10": [-1.3, -1.5, -1.7, -2.6], "rev-vdW-DF2": [-6.5, -5.8, -5.2, -4.9], "optB88-vdW": [-3.9, -3.7, -3.5, -3.5], "HSE06-D3(BJ)": [-1.7, -1.8, -1.9, -2.5], "spread": [5.2, 4.3, 3.5, 2.4]}}]}, "run_times": ["placing of the adsorbate's starts, by geometry alone: 8 s on 4 vCPUs (Intel Xeon).", "relaxations with a learned potential, and not DFT, 2 runs (149 atoms): 3 to 46 s each on one shared H100.", "anneals by molecular dynamics, and relaxations with a learned potential, and not DFT, 3 runs (144 to 149 atoms): 24 to 81 s each on one shared H100.", "search for poses with the learned potential PET-MAD-S 1.6.0 and D3 (149 atoms): 1,625 s on 16 vCPUs (AMD EPYC).", "r²SCAN+rVV10 relaxation, with the learned potential PET-MAD choosing the steps, 13 runs (120 to 149 atoms): 49 to 464 s each on 16 vCPUs (AMD EPYC, Intel Xeon).", "r²SCAN+rVV10 single point, with a search for lower electronic states, 14 runs (120 to 149 atoms): 110 to 731 s each on 16 vCPUs (AMD EPYC, Intel Xeon).", "r²SCAN+rVV10 relaxation of a molecule in the DFT code, with the learned potential PET-MAD choosing the steps (29 atoms): 43 s on 16 vCPUs (AMD EPYC).", "r²SCAN+rVV10 single point of a molecule in the DFT code, with a search for lower electronic states (29 atoms): 41 s on 16 vCPUs (AMD EPYC).", "search for the step's paths with the learned potential PET-MAD and D3(BJ), 4 runs (149 atoms): 3,977 to 11,519 s each on 32 vCPUs (AMD EPYC).", "first guesses at the step's saddles with the learned potential PET-MAD and D3(BJ), 4 runs (149 atoms): 514 to 602 s each on 16 vCPUs (AMD EPYC, Intel Xeon).", "searches for saddles and their ends with a learned potential, and not DFT, 12 runs (149 atoms): 36 to 471 s each on one shared H100.", "turning groups about their bonds, with no energies, 4 runs: 2 to 3 s each on 4 vCPUs (AMD EPYC).", "checks of the proposed structures with the learned potential PET-MAD and D3(BJ), 4 runs (149 atoms): 238 to 1,556 s each on 8 vCPUs (AMD EPYC, Intel Xeon).", "r²SCAN+rVV10 search for saddles and their ends in the DFT code, with the learned potential PET-MAD choosing the steps, 2 runs (149 atoms): 1,051 to 4,086 s each on 32 vCPUs (AMD EPYC, Intel Xeon).", "r²SCAN+rVV10 relaxation of a molecule in the DFT code, with the learned potential PET-MAD choosing the steps (5 atoms): 30 s on 8 vCPUs (Intel Xeon).", "r²SCAN+rVV10 single point of a molecule in the DFT code, with a search for lower electronic states (5 atoms): 36 s on 8 vCPUs (Intel Xeon).", "rev-vdW-DF2 single point of a molecule in the DFT code, with a search for lower electronic states (29 atoms): 24 s on 16 vCPUs (AMD EPYC).", "optB88-vdW single point of a molecule in the DFT code, with a search for lower electronic states (29 atoms): 30 s on 16 vCPUs (AMD EPYC).", "HSE06-D3(BJ) single point of a molecule in the DFT code, with a search for lower electronic states (29 atoms): 14 s on one H200.", "rev-vdW-DF2 single point of a molecule in the DFT code, with a search for lower electronic states (5 atoms): 22 s on 8 vCPUs (Intel Xeon).", "optB88-vdW single point of a molecule in the DFT code, with a search for lower electronic states (5 atoms): 22 s on 8 vCPUs (Intel Xeon).", "HSE06-D3(BJ) single point of a molecule in the DFT code, with a search for lower electronic states (5 atoms): 21 s on 8 vCPUs (Intel Xeon).", "rev-vdW-DF2 single point, with a search for lower electronic states, 3 runs (120 to 149 atoms): 61 to 544 s each on 16 vCPUs (AMD EPYC, Intel Xeon).", "optB88-vdW single point, with a search for lower electronic states, 3 runs (120 to 149 atoms): 51 to 183 s each on 16 vCPUs (AMD EPYC, Intel Xeon).", "HSE06-D3(BJ) single point, with a search for lower electronic states (120 atoms): 22 s on one H200.", "rev-vdW-DF2 single points on 4 structures in the DFT code, with a search for lower electronic states (149 atoms): 312 s on 16 vCPUs (AMD EPYC).", "optB88-vdW single points on 4 structures in the DFT code, with a search for lower electronic states (149 atoms): 344 s on 16 vCPUs (AMD EPYC).", "HSE06-D3(BJ) single points on 4 structures in the DFT code, with a search for lower electronic states (149 atoms): 3,484 s on 16 vCPUs (AMD EPYC).", "HSE06-D3(BJ) single point, with a search for lower electronic states, 2 runs (149 atoms): 915 to 2,334 s each on 16 vCPUs (AMD EPYC, Intel Xeon).", "rev-vdW-DF2 single points on 3 structures in the DFT code, with a search for lower electronic states (149 atoms): 244 s on 16 vCPUs (AMD EPYC).", "optB88-vdW single points on 3 structures in the DFT code, with a search for lower electronic states (149 atoms): 365 s on 16 vCPUs (AMD EPYC).", "HSE06-D3(BJ) single points on 3 structures in the DFT code, with a search for lower electronic states (149 atoms): 2,272 s on 16 vCPUs (AMD EPYC).", "r²SCAN+rVV10 force constants by finite differences in the DFT code, 20 runs (29 to 149 atoms): 280 to 4,437 s each on 16 vCPUs (AMD EPYC, Intel Xeon).", "r²SCAN+rVV10 force constants by finite differences in the DFT code (5 atoms): 132 s on 8 vCPUs (Intel Xeon)."]}